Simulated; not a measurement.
{"formula": "ZnAl2Se4", "space_group": "I-4", "property": "band gap under pressure", "method": {"name": "r²SCAN, from cells of slightly less and more volume with the shape and atoms relaxed, at 0 K", "program": "dft", "known_error": "In our tests of r²SCAN on nine mostly stiff crystals without moments, the gap's dE/d ln V was on average 1.0 eV from the measured one and its dE/dP 7 meV per GPa, though a soft crystal's error per GPa can be many times that."}, "notes": ["The remaining notes are on the crystal's structure and ground state.", "The gap in r²SCAN is typically 20 to 30% too narrow, by our tests."], "caution": "The crystal's structure or ground state is in some doubt; see the notes after the results.", "values": {"gap_slope_with_pressure_meV_per_GPa": 85.7, "gap_slope_with_log_volume_eV": -3.84, "least_direct_gap_slope_with_log_volume_eV": -3.84, "hydrostatic_bulk_modulus_GPa": 44.8}, "measured": ["Measured: bulk modulus 43.7 GPa (defect chalcopyrite, second-order Birch-Murnaghan fit, high-pressure X-ray diffraction)."], "structure": {"cell": {"a": 5.57, "c": 10.905}, "sites": [["Zn", "2a", 0, 0, 0], ["Al", "2b", 0, 0, 0.5], ["Al", "2c", 0, 0.5, 0.25], ["Se", "8g", 0.2384, 0.2514, 0.6313]], "relaxed_in": "r²SCAN", "starting_structure": "a measured one from the Crystallography Open Database"}, "ground_state": {"method": "r²SCAN", "program": "dft", "energy_above_hull_meV_per_atom": 0, "band_gap_eV": 2.87, "magnetic_order": "none"}, "notes_on_the_results": {"notes": ["With 2% less and more volume (steps of 0.02 in ln V), and the shape and atoms relaxed, the pressure changes by +0.93 and −0.86 GPa, which is a bulk modulus of 44.8 GPa. Each 1% of volume changes a by 0.37% and c by 0.27%.", "The r²SCAN gap changes by +75 meV when squeezed and by −78 meV when stretched, so dE/d ln V is −3.84 eV and dE/dP is 85.7 meV per GPa.", "The gap stays direct, so the least direct gap has nearly the same slope.", "The remaining notes are on the crystal's structure and ground state.", "Only estimates put some other structures of this formula higher, so one may still be lower. They rest partly on a stored DFT result in the DFT code's r²SCAN+rVV10, shifted by a fit to the scale of the DFT code's r²SCAN, and partly on a structure that a learned potential relaxed, and DFT didn't."]}, "run_times": {"this_property": ["r²SCAN relaxation in a fixed cell, 5 runs (7 atoms, 245 k-points): from 8 s (1 step) to 15 s (3 steps) on 16 vCPUs (AMD EPYC), summing to 61 s.", "r²SCAN single point with band energies, 3 runs (7 atoms, 4×4×4 k-mesh): from 9 s (bands at 24 k-points) to 12 s (bands at 44 k-points) on 4 vCPUs (AMD EPYC), summing to 30 s.", "Together these used 18 vCPU-minutes."]}}